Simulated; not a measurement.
{"material": "amorphous SiO₂/largely crystalline HfO₂ with an oxide layer of 75% Be and 25% Ca", "family": "dipole layers between amorphous silica and largely crystalline hafnia", "design": {"dopant": "Be", "codopant": "Ca", "share": 25}, "added_cations_1e14_per_cm2": {"Be": 5.44, "Ca": 1.81}, "method": "Learned potentials made this structure. NEP89 quenched the two films, and PET-MAD relaxed them, and then, with every mass set to 25 u, melted the middle of the stack at 5000 K, held it at 3200 K for 4.5 ps, cooled it to 1400 K in 9 ps and then to 100 K, and relaxed it. r²SCAN at 500 eV (PAW, Γ point, dipole correction) then relaxed it for up to 12 steps, towards 0.12 eV/Å. Atoms tagged 0 stayed where the potentials put them, and those tagged 2 moved as one body. The undoped stacks' and crystalline oxides' values were calculated beforehand in the DFT code, with the same PAW files. A threshold shift is the vacuum step of a blank, which is the same stack with a layer of HfO₂, less this stack's.", "check_against_measurements": "This method missed its check: for six elements, differences between mean shifts were 0.32 V off, where 0.25 was allowed and predicting no change gives 0.44. That supports a large change's direction, and not its size. The other quantities are unchecked. No measured shift was compared for Be. No measured shift was compared for Ca.", "limits": "There is no silicon channel, gate metal or fixed charge, and the layer was put at the interface by hand. The potentials have no explicit long-range electrostatics. PET-MAD's energies favour large dipoles more than r²SCAN's do, so it probably exaggerates differences between layers. The slab's free faces can set its gap. The melt's height is fixed by an assumed volume for each oxide, which the added thickness mostly repeats.", "note": "This is one small glass. Its step scatters from glass to glass by 0.6 to 1.2 V, depending on the layer, so only the mean of many is a prediction. A state's shares are as the DFT code divides it among the atoms, and another division would give other shares.", "zero_of_the_shifts": "The blank only adds HfO₂ to HfO₂, which should shift nothing, yet its vacuum step lies 0.26 ± 0.05 V from that of the stack with no layer, for an unknown cause. So the zero of these shifts is unsure by about that much, and those from the blank were mostly more negative than the measured ones. This layer's mean shift is negative from the blank and positive from the stack with no layer, so the calculation doesn't show which way it moves a threshold.", "threshold_shift_of_all_cells_V": {"mean": -0.222, "standard_error": 0.069, "cells": 128, "mean_from_the_stack_with_no_layer": 0.042}, "r2SCAN": {"vacuum_step_hafnia_less_silica_eV": -2.258, "slab_gap_eV": 3.349, "highest_filled_state_shares": {"Si": 0.04, "O": 0.94, "Hf": 0.0, "Ca": 0.0, "Be": 0.02}, "lowest_empty_state_shares": {"Si": 0.0, "O": 0.38, "Hf": 0.62, "Ca": 0.0, "Be": 0.0}, "threshold_shift_V": 0.425, "largest_force_left_eV_per_angstrom": 0.082, "dopants": {"Be": {"effective_coordination_number": 3.23, "oxygen_bond_angstrom": 1.579, "share_of_its_oxygens_on_Si": 0.42, "share_of_its_oxygens_on_Hf": 0.68}, "Ca": {"effective_coordination_number": 5.61, "oxygen_bond_angstrom": 2.439, "share_of_its_oxygens_on_Si": 0.17, "share_of_its_oxygens_on_Hf": 1.0}}, "Si_O_Si_bridges": 41, "oxygens_on_one_Si": 14, "O_O_bonds": 0}, "structure_from_the_learned_potentials": {"cell_angstrom": [10.5, 10.5, 28.0], "elements": "Si O O O O Si O Si O O O O O O O O Si O O O O Si Si O Si Si Si Si O O O O O O O O O Si O O O Si Si O O O Si O Si Si Si Si O O Si O O O O O O O Si Si O O Si Si O Si O O Hf O O O Hf O O Hf O Hf Hf Hf O O O Hf Hf Hf O O O O O O O O O O O Hf O Hf Hf O O O Hf Hf O Hf O Hf O O O O O Hf Hf O O O O O Hf O O O O Hf Hf O Hf O O O O O O O Hf Hf Ca Be Be Be Ca O Be O O O Be Be O O O O", "tags": "1111100110011010000000000111011101111111110010011001101101101011000000012121111111212112121212121221222211211111112122222122211122122111222212221111111111111111", "positions_angstrom": [[1.973, 1.538, 11.283], [5.063, 3.613, 14.607], [8.378, 0.242, 14.635], [2.098, 8.377, 10.889], [4.068, 10.21, 10.555], [8.188, 0.898, 6.865], [1.486, 5.811, 5.216], [3.108, 9.448, 11.63], [7.395, 4.931, 11.845], [5.612, 6.841, 7.213], [10.018, 4.666, 8.476], [8.51, 3.244, 10.308], [2.174, 6.154, 12.216], [2.063, 1.444, 7.836], [8.822, 9.061, 10.415], [3.98, 1.221, 5.888], [5.26, 0.381, 6.458], [0.76, 6.857, 7.532], [5.217, 0.581, 8.059], [10.128, 4.132, 5.969], [8.543, 2.496, 7.192], [6.962, 6.324, 8.011], [1.515, 7.2, 6.125], [6.756, 0.891, 6.053], [4.861, 9.972, 9.167], [1.425, 6.896, 10.981], [9.572, 2.079, 10.755], [8.635, 1.485, 13.586], [9.312, 0.175, 5.891], [2.348, 0.278, 12.453], [5.815, 3.214, 10.497], [10.322, 7.02, 11.206], [3.102, 7.544, 6.339], [9.987, 8.986, 12.838], [7.363, 2.479, 13.86], [3.192, 2.482, 11.032], [6.288, 9.442, 9.754], [1.973, 6.115, 13.834], [1.697, 0.374, 10.136], [10.089, 1.41, 9.327], [6.809, 5.382, 9.359], [0.219, 8.765, 14.258], [1.259, 4.335, 5.93], [4.125, 8.691, 8.474], [1.629, 5.886, 9.742], [7.865, 5.227, 7.146], [2.407, 1.551, 6.206], [6.759, 5.883, 16.69], [6.798, 6.252, 12.536], [0.943, 5.465, 8.353], [9.067, 4.085, 7.224], [7.759, 9.162, 9.18], [9.919, 2.319, 14.047], [0.387, 9.993, 7.755], [9.226, 8.127, 11.672], [1.108, 4.883, 14.367], [1.448, 0.438, 5.51], [8.804, 1.219, 11.963], [9.716, 8.434, 15.495], [7.754, 7.709, 8.444], [0.565, 2.352, 11.458], [8.077, 10.421, 8.21], [7.091, 4.143, 10.447], [5.782, 2.252, 13.928], [0.643, 8.482, 5.573], [5.111, 9.277, 6.134], [0.287, 9.986, 6.132], [4.492, 8.036, 7.017], [2.027, 2.975, 5.472], [0.948, 0.635, 8.756], [1.867, 4.512, 7.433], [3.588, 6.23, 14.214], [8.519, 9.738, 21.245], [1.007, 5.89, 18.975], [4.639, 9.731, 22.732], [3.238, 9.975, 15.186], [5.192, 5.563, 15.438], [0.939, 10.138, 14.74], [2.116, 3.806, 16.611], [10.239, 1.486, 18.513], [9.64, 4.034, 16.552], [8.48, 9.73, 16.39], [0.685, 0.976, 22.342], [1.794, 10.258, 16.701], [7.404, 0.989, 20.962], [6.095, 2.257, 18.315], [6.178, 7.594, 18.483], [5.936, 0.984, 22.356], [4.174, 8.015, 18.41], [3.276, 6.222, 21.251], [2.061, 8.318, 17.482], [1.83, 9.724, 22.77], [3.19, 1.196, 17.2], [4.639, 6.225, 22.733], [3.589, 6.181, 19.06], [1.831, 6.221, 22.77], [0.745, 3.248, 18.774], [7.084, 6.237, 22.784], [1.834, 2.722, 22.769], [8.302, 6.103, 19.198], [4.689, 4.481, 20.768], [0.687, 7.974, 22.347], [4.685, 0.979, 20.77], [0.686, 4.474, 22.346], [3.683, 2.694, 15.914], [5.359, 1.208, 15.18], [4.642, 2.733, 22.725], [6.752, 5.971, 14.157], [5.122, 9.683, 15.565], [0.26, 7.834, 18.462], [8.621, 2.889, 19.064], [4.556, 1.053, 18.692], [1.222, 7.502, 14.223], [9.819, 4.803, 18.442], [9.932, 0.988, 20.758], [3.465, 2.801, 19.184], [9.936, 7.983, 20.763], [4.689, 7.974, 20.773], [9.889, 9.738, 22.716], [5.936, 4.484, 22.358], [8.522, 6.237, 21.251], [8.427, 0.863, 17.662], [7.407, 7.986, 20.965], [7.085, 2.735, 22.778], [7.082, 9.735, 22.775], [0.444, 10.046, 18.34], [2.492, 4.446, 18.473], [8.705, 8.638, 18.314], [2.158, 0.974, 20.954], [9.89, 6.232, 22.724], [4.417, 4.429, 17.015], [8.52, 2.738, 21.247], [3.275, 9.725, 21.253], [5.221, 10.017, 17.446], [0.547, 3.161, 15.36], [2.328, 1.983, 14.649], [9.934, 4.486, 20.762], [2.162, 7.972, 20.961], [7.406, 4.491, 20.967], [2.158, 4.473, 20.956], [3.508, 9.767, 19.216], [9.892, 2.734, 22.718], [5.938, 7.981, 22.36], [3.274, 2.726, 21.248], [8.746, 6.006, 15.455], [4.717, 2.52, 11.297], [7.694, 7.567, 18.868], [2.284, 0.412, 14.104], [6.024, 4.772, 18.734], [5.334, 6.632, 12.081], [7.576, 1.998, 18.267], [9.944, 6.537, 17.258], [7.938, 7.432, 12.354], [5.095, 1.781, 12.613], [4.147, 7.133, 12.83], [6.322, 7.412, 16.906], [4.727, 7.547, 16.381], [6.937, 8.618, 15.939], [0.504, 1.433, 16.669], [3.836, 8.643, 12.807]]}, "structure_after_r2SCAN": {"cell_angstrom": [10.5, 10.5, 28.0], "elements": "Si O O O O Si O Si O O O O O O O O Si O O O O Si Si O Si Si Si Si O O O O O O O O O Si O O O Si Si O O O Si O Si Si Si Si O O Si O O O O O O O Si Si O O Si Si O Si O O Hf O O O Hf O O Hf O Hf Hf Hf O O O Hf Hf Hf O O O O O O O O O O O Hf O Hf Hf O O O Hf Hf O Hf O Hf O O O O O Hf Hf O O O O O Hf O O O O Hf Hf O Hf O O O O O O O Hf Hf Ca Be Be Be Ca O Be O O O Be Be O O O O", "tags": "1111100110011010000000000111011101111111110010011001101101101011000000012121111111212112121212121221222211211111112122222122211122122111222212221111111111111111", "positions_angstrom": [[1.974, 1.66, 11.199], [5.06, 3.9, 14.461], [8.372, 0.539, 14.564], [2.141, 8.49, 10.841], [4.082, 10.328, 10.523], [8.188, 0.898, 6.865], [1.486, 5.811, 5.216], [3.115, 9.588, 11.596], [7.362, 5.001, 11.801], [5.612, 6.841, 7.213], [10.018, 4.666, 8.476], [8.515, 3.327, 10.244], [2.253, 6.334, 12.19], [2.063, 1.444, 7.836], [8.839, 9.134, 10.37], [3.98, 1.221, 5.888], [5.26, 0.381, 6.458], [0.76, 6.857, 7.532], [5.217, 0.581, 8.059], [10.128, 4.132, 5.969], [8.543, 2.496, 7.192], [6.962, 6.324, 8.011], [1.515, 7.2, 6.125], [6.756, 0.891, 6.053], [4.861, 9.972, 9.167], [1.466, 7.01, 10.935], [9.583, 2.171, 10.68], [8.621, 1.745, 13.482], [9.312, 0.175, 5.891], [2.388, 0.45, 12.391], [5.836, 3.225, 10.44], [10.382, 7.158, 11.229], [3.102, 7.544, 6.339], [9.932, 9.176, 12.805], [7.329, 2.726, 13.66], [3.175, 2.6, 10.868], [6.28, 9.426, 9.761], [1.968, 6.391, 13.794], [1.681, 0.414, 10.145], [10.095, 1.446, 9.287], [6.774, 5.415, 9.349], [0.256, 9.07, 14.184], [1.259, 4.335, 5.93], [4.125, 8.691, 8.474], [1.621, 5.938, 9.741], [7.865, 5.227, 7.146], [2.407, 1.551, 6.206], [6.798, 6.19, 16.606], [6.818, 6.351, 12.47], [0.943, 5.465, 8.353], [9.067, 4.085, 7.224], [7.748, 9.166, 9.162], [9.866, 2.642, 13.941], [0.387, 9.993, 7.755], [9.254, 8.248, 11.643], [0.991, 5.233, 14.302], [1.448, 0.438, 5.51], [8.824, 1.342, 11.903], [9.829, 8.798, 15.494], [7.754, 7.709, 8.444], [0.571, 2.472, 11.376], [8.077, 10.421, 8.21], [7.086, 4.183, 10.414], [5.756, 2.517, 13.811], [0.643, 8.482, 5.573], [5.111, 9.277, 6.134], [0.287, 9.986, 6.132], [4.492, 8.036, 7.017], [2.027, 2.975, 5.472], [0.948, 0.635, 8.756], [1.867, 4.512, 7.433], [3.566, 6.453, 14.213], [8.652, 10.101, 21.105], [1.111, 6.245, 18.835], [4.771, 10.094, 22.592], [3.298, 10.301, 15.076], [5.234, 5.845, 15.352], [0.982, 10.455, 14.601], [2.144, 4.133, 16.455], [10.334, 1.82, 18.389], [9.658, 4.314, 16.459], [8.513, 10.049, 16.313], [0.818, 1.34, 22.202], [1.857, 10.592, 16.57], [7.537, 1.352, 20.822], [6.199, 2.581, 18.172], [6.282, 7.972, 18.341], [6.069, 1.347, 22.216], [4.276, 8.369, 18.266], [3.409, 6.585, 21.111], [2.153, 8.663, 17.359], [1.962, 10.087, 22.63], [3.238, 1.529, 17.086], [4.772, 6.589, 22.593], [3.711, 6.525, 18.915], [1.964, 6.585, 22.63], [0.851, 3.585, 18.642], [7.217, 6.601, 22.644], [1.967, 3.086, 22.629], [8.416, 6.464, 19.066], [4.822, 4.845, 20.628], [0.82, 8.338, 22.207], [4.818, 1.342, 20.63], [0.819, 4.838, 22.206], [3.683, 3.0, 15.756], [5.395, 1.516, 15.106], [4.775, 3.097, 22.585], [6.81, 6.121, 14.094], [5.187, 9.976, 15.39], [0.353, 8.158, 18.306], [8.712, 3.247, 18.941], [4.646, 1.393, 18.536], [1.271, 7.821, 14.116], [9.915, 5.138, 18.317], [10.064, 1.352, 20.618], [3.579, 3.155, 19.042], [10.069, 8.346, 20.623], [4.822, 8.337, 20.633], [10.022, 10.101, 22.576], [6.068, 4.847, 22.218], [8.655, 6.601, 21.111], [8.518, 1.195, 17.57], [7.54, 8.349, 20.826], [7.218, 3.098, 22.638], [7.214, 10.098, 22.635], [0.548, 10.394, 18.248], [2.59, 4.783, 18.315], [8.806, 8.975, 18.198], [2.291, 1.337, 20.814], [10.023, 6.595, 22.584], [4.451, 4.719, 16.897], [8.653, 3.102, 21.107], [3.408, 10.088, 21.113], [5.268, 10.333, 17.274], [0.537, 3.454, 15.239], [2.325, 2.276, 14.513], [10.066, 4.849, 20.622], [2.295, 8.336, 20.821], [7.539, 4.854, 20.827], [2.291, 4.837, 20.816], [3.621, 10.123, 19.086], [10.025, 3.097, 22.578], [6.07, 8.345, 22.22], [3.407, 3.089, 21.108], [8.801, 6.286, 15.343], [4.68, 2.604, 11.198], [7.792, 7.902, 18.709], [2.327, 0.694, 13.998], [6.101, 5.067, 18.591], [5.342, 6.757, 12.064], [7.68, 2.345, 18.142], [10.03, 6.833, 17.117], [7.98, 7.504, 12.291], [4.984, 1.96, 12.575], [4.135, 7.28, 12.767], [6.379, 7.729, 16.77], [4.797, 7.845, 16.255], [7.004, 8.904, 15.804], [0.564, 1.749, 16.539], [3.869, 8.805, 12.775]]}, "run_times": ["melt and quench of 2 cells with the learned potential PET-MAD, 64 runs (160 atoms): 3,147 to 11,234 s each on 4 vCPUs (AMD EPYC, Intel Xeon).", "r²SCAN relaxation, 128 runs (160 atoms): 100 to 1,109 s each on 16 vCPUs (AMD EPYC, Intel Xeon).", "HSE06 single point, 4 runs (160 atoms): 388 to 697 s each on 16 vCPUs (AMD EPYC, Intel Xeon)."]}